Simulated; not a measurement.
{"formula": "LaZn2In", "space_group": "Cmcm", "property": "relaxed structure and formation energy", "method": {"name": "r²SCAN", "program": "dft", "known_error": "On alloys and other crystals with few anions or none in our tests, it missed measured formation enthalpies by 0.05 eV per atom and volumes by 1.5% on average. Its competing phases and elements may have used any of our builds. Put on one zero, their energies agreed within 0.13 meV per atom in nine of ten, but about one magnetic run in fifty ended in another state."}, "notes": ["A learned potential took the relaxation's first steps, and DFT finished it. No distortion of lower symmetry was looked for, except any that an order of spins or orbitals brings, so the crystal may be unstable against one.", "The hull is built from a list of measured and predicted phases of these elements, in the same method. Most of those were relaxed by a learned potential and then loosely by DFT, which in a few left the potential's cell as it was.", "The states at the Fermi level are averaged over about 0.1 eV.", "The formation energy is relative to double hcp La, hcp Zn and tetragonal In."], "values": {"formation_energy_eV_per_atom": -0.49, "energy_above_hull_meV_per_atom": 14, "cohesive_energy_eV_per_atom": 2.81, "band_gap_eV": 0.0, "states_at_fermi_level_per_eV_per_atom": 0.36, "unenhanced_sommerfeld_coefficient_mJ_per_K2_per_mol_of_atoms": 0.84, "density_g_per_cm3": 7.18, "volume_Å3_per_atom": 22.24, "magnetic_order": "none", "dimensions_of_bonding": 3, "is_polar": false, "nearest_neighbours_Å": {"Zn–Zn": 2.53, "Zn–In": 2.88, "La–Zn": 3.18}, "neighbours": {"La": "10 Zn (4 at 3.18, 2 at 3.42 and 4 at 3.57 Å) and 5 In (2 at 3.24, 1 at 3.31 and 2 at 3.55 Å)", "Zn": "2 Zn at 2.53 and 2.57 Å (109° apart), 3 In (2 at 2.88 and 1 at 2.99 Å) and 5 La (2 at 3.18, 1 at 3.42 and 2 at 3.57 Å)", "In": "6 Zn (4 at 2.88 and 2 at 2.99 Å) and 5 La (2 at 3.24, 1 at 3.31 and 2 at 3.55 Å)"}, "lowest_mixture_of_other_formulas": [{"formula": "LaZnIn", "space_group": "P6_3mc", "share_of_atoms": 0.545, "formation_energy_eV_per_atom": -0.6, "structure_is_from": "our own calculations"}, {"formula": "La3Zn22", "space_group": "I4_1/amd", "share_of_atoms": 0.284, "formation_energy_eV_per_atom": -0.314, "structure_is_from": "the Materials Project"}, {"formula": "LaZn2In2", "space_group": "I4/mmm", "share_of_atoms": 0.171, "formation_energy_eV_per_atom": -0.514, "structure_is_by_analogy": true}], "energy_above_that_mixture_meV_per_atom": 14}, "structure": {"cell": {"a": 4.773, "b": 10.998, "c": 6.78}, "sites": [["La", "4c", 0, 0.1026, 0.25], ["Zn", "8f", 0, 0.3912, 0.0607], ["In", "4c", 0, 0.8018, 0.25]], "relaxed_in": "r²SCAN", "before_relaxation": {"source": "a guess, made by putting other elements into another crystal's structure, and relaxing or resizing it with learned potentials", "space_group": "Cmcm", "cell": {"a": 4.745, "b": 11.03, "c": 6.766}, "sites": [["La", "4c", 0, 0.0995, 0.25], ["Zn", "8f", 0, 0.3914, 0.0614], ["In", "4c", 0, 0.8014, 0.25]]}}, "notes_on_the_results": {"notes": ["Learned potentials relaxed some other structures of this formula and put them higher, and DFT didn't calculate them. The nearest is in space group Fm-3m, and is estimated to lie about 80 meV per atom higher.", "The relaxed crystal is itself among the listed phases, one built by analogy with a form of LaRhZn₂.", "No lower state came from starting with parallel or opposed spins. The first, coarse run had moments, which died in the relaxation."]}, "run_times": {"relaxation_and_ground_state": ["The learned potential PET-MAD, first guess at the structure, which DFT may not use (8 atoms): 10 s on 4 vCPUs (AMD EPYC).", "r²SCAN single point, 7 runs (8 atoms): from 10 s (192 k-points, light settings) to 23 s (192 k-points, spin-polarised, light settings) on 4 vCPUs (AMD EPYC), summing to 2.0 min.", "r²SCAN single point, 4 runs (16 atoms, 96 k-points, spin-polarised, light settings): 10 to 12 s each on 16 vCPUs (AMD EPYC), summing to 45 s.", "r²SCAN relaxation, 3 runs (8 atoms): from 11 s (576 k-points, 4 steps) to 19 s (240 k-points, spin-polarised, 5 steps) on 16 vCPUs (AMD EPYC), summing to 47 s.", "r²SCAN single point with band energies (8 atoms, 240 k-points, bands at 208 k-points): 11 s on 16 vCPUs (AMD EPYC).", "Together these used 36 vCPU-minutes."]}}